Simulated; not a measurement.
{"formula": "Sc4PdZn2Ga", "space_group": "R-3m", "property": "orbital make-up of the electronic states", "method": {"name": "r²SCAN, with Löwdin's projections of the states", "program": "our DFT code", "known_error": "In our tests on 61 crystals, our DFT code and VASP agreed within 0.05 eV on a centre and 1 point on a share nine times in ten, but another choice of orbitals often changes a share by 10 to 60% of itself, and typically moves a centre by 0.1 eV, or by 0.3 for an early metal's d and 0.7 for a metal's p."}, "notes": ["Our DFT code projects the states on free atoms' orbitals, made orthogonal by Löwdin's method, and our own script averages over energy, so counts and shares are approximate.", "A shell's centre is the mean energy of the middle 80% of its filled states, over all its element's atoms, and its marks are the means around their 10% and 90% points. Its count includes its share of the bonds, so a formally empty shell has one too.", "In our tests against measurement (in arXiv:1505.05245 and arXiv:2007.11150), r²SCAN put the d states of Zn and Cd 1.6 to 3.2 eV too high.", "Energies are from the Fermi level, and states are counted down to −12 eV, or −17 for Sc 3d, Zn 3d, Ga 4s and Ga 4p. A shell may have gaps between its marks, so its centre is a mean and needn't be a level. Weight in a distant band can pull a mark far out, and the centre too.", "Densities of states are of both spins, and are converged to about 5%, except beside narrow peaks and in dips. Those at the Fermi level are averaged over about 0.1 eV, so beside a steep edge they take in its tail.", "The rest of the states lies in shells that aren't named, such as most elements' outer s, or in no orbital, as between the atoms. Most metals' empty p shells aren't projected on, so their neighbours' counts and shares take in part of that weight.", "The d shell of Sc is wide enough to take in part of the neighbours' states, so its weight in the filled states and at the Fermi level can be too high."], "values": {"filled_shells": {"Sc 3d": {"electrons_per_atom": 2.0, "centre_eV": -1.85, "lower_mark_eV": -4.9, "upper_mark_eV": -0.3}, "Pd 4d": {"electrons_per_atom": 9.3, "centre_eV": -3.64, "lower_mark_eV": -4.2, "upper_mark_eV": -2.9}, "Zn 3d": {"electrons_per_atom": 9.9, "centre_eV": -7.4, "lower_mark_eV": -7.5, "upper_mark_eV": -7.3}, "Ga 4s": {"electrons_per_atom": 1.3, "centre_eV": -6.64, "lower_mark_eV": -8.1, "upper_mark_eV": -4.1}, "Ga 4p": {"electrons_per_atom": 3.0, "centre_eV": -2.35, "lower_mark_eV": -5.3, "upper_mark_eV": -0.9}}, "states_at_the_fermi_level_per_eV_per_atom": 0.57, "mean_states_per_eV_per_atom_in_ranges_from_the_fermi_level": {"−1.5 to 0 eV": 0.55, "−0.3 to 0 eV": 0.58, "0 to 0.3 eV": 0.55, "0 to 1.5 eV": 0.92}, "shares_at_the_fermi_level_percent": {"Sc 3d": 70, "Ga 4p": 5, "Pd 4d": 4, "Zn 3d": 1, "the rest": 20}, "states_at_the_fermi_level_per_eV_per_atom_of_its_element": {"Sc 3d": 0.8, "Pd 4d": 0.18, "Zn 3d": 0.014, "Ga 4s": 0.007, "Ga 4p": 0.25}}, "structure": {"cell": {"a": 4.701, "c": 22.991}, "sites": [["Sc", "6c", 0, 0, 0.124], ["Sc", "6c", 0, 0, 0.3741], ["Pd", "3a", 0, 0, 0], ["Zn", "6c", 0, 0, 0.25], ["Ga", "3b", 0, 0, 0.5]], "relaxed_in": "r²SCAN", "starting_structure": "a calculated one from the Alexandria database"}, "ground_state": {"method": "r²SCAN", "program": "our DFT code", "energy_above_hull_meV_per_atom": 5, "magnetic_order": "none"}, "notes_on_the_results": {"notes": ["Within 1.5 eV of the Fermi level the density of states, per eV and atom and averaged over about 0.1 eV, is highest (1.23) at +1.25 eV. Within 1.5 eV of the Fermi level it is lowest (0.42) at −0.85 eV."]}, "run_times": {"this_property": ["Our DFT code, r²SCAN single point with density of states (8 atoms, 9×9×9 k-mesh, 16×16×16 k-mesh for the density of states): 24 s on 16 vCPUs (AMD EPYC)."]}}